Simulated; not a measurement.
{"formula": "Bi2MnRuO8", "space_group": "Cmmm", "property": "magnetic ground state among collinear orders", "method": {"name": "r²SCAN+U (U = 1.7 eV on Mn)", "program": "dft", "known_error": "On oxides and halides with a U in our tests, it told rightly whether a magnet has a net moment or is an antiferromagnet in 158 of 184, missed measured ordered moments by 0.3 μB on average, and gave an order to 10 of 11 that really have none. Its competing phases and elements may have used any of our builds. Put on one zero, their energies agreed within 0.13 meV per atom in nine of ten, but about one magnetic run in fifty ended in another state."}, "notes": ["The moments are spins alone, and a site's is that within a sphere whose radius is about 0.4 of its atom's shortest bond. That holds only a third to three quarters of a 4d or 5d ion's spin.", "A label such as O1 counts that element's sites, in the structure's order.", "The values with spin–orbit coupling rest on a further run, with no atom moved and the spins started along c. All the others leave it out.", "The magnetic orders were compared without spin–orbit coupling, which is strong on Ru, and can change which is lowest."], "caution": "Some of these results are doubtful; see the notes after them.", "values": {"magnetic_order": "antiferromagnetic", "kind_of_order_is_decided_in_this_method": false, "net_moment_μB_per_formula_unit": 0.0, "site_moments_μB": {"Mn": [3.56, -3.56], "Ru": [1.1, -1.1], "O1": [0.04, -0.04], "O2": [0.05, -0.05], "O3": [0.03, -0.03]}, "with_spin_orbit": {"sizes_of_spin_moments_μB": {"Mn": 3.57, "Ru": 1.1}}, "without_it_on_the_same_k_points": {"sizes_of_spin_moments_μB": {"Mn": 3.56, "Ru": 1.11}}, "list_of_orders": [{"order": "spins opposed in all of the Mn–Ru pairs at 3.36 Å and all of the Mn–Mn pairs at 4.73 Å", "energy_meV_per_magnetic_atom": -24}, {"order": "the ground state's order (spins opposed in none of the Mn–Ru pairs at 3.36 Å and all of the Mn–Mn pairs at 4.73 Å)", "energy_meV_per_magnetic_atom": -23}, {"order": "spins opposed in half of the Mn–Ru pairs at 3.36 Å and all of the Mn–Mn pairs at 4.73 Å", "energy_meV_per_magnetic_atom": -3.3}, {"order": "parallel spins", "energy_meV_per_magnetic_atom": 0}, {"order": "Mn opposed to Ru (spins opposed in all of the Mn–Ru pairs at 3.36 Å and none of the Mn–Mn pairs at 4.73 Å)", "energy_meV_per_magnetic_atom": 1.8}]}, "structure": {"cell": {"a": 6.654, "b": 6.71, "c": 6.709}, "sites": [["Bi", "4k", 0, 0, 0.2491], ["Mn", "2b", 0.5, 0, 0], ["Ru", "2c", 0.5, 0, 0.5], ["O", "4g", 0.2081, 0, 0], ["O", "4h", 0.2103, 0, 0.5], ["O", "8n", 0, 0.3193, 0.2618]], "relaxed_in": "r²SCAN+U (U = 1.7 eV on Mn)", "starting_structure": "a calculated one from the Alexandria database"}, "ground_state": {"method": "r²SCAN+U", "program": "dft", "energy_above_hull_meV_per_atom": 141}, "notes_on_the_results": {"notes": ["By their coarse meshes of k-points, the list's energies can be several meV off.", "Spins are parallel out to 3.35 Å, and opposed in all of the Mn–Mn pairs at 4.73 Å and in all of the Ru–Ru pairs at 4.73 Å. The spins form alternating (010) layers, 3.4 Å apart.", "This is the lowest state found from nine collinear starts. The list's distances and energies, per Mn or Ru atom, are from rougher runs with fewer k-points, on the structure relaxed from parallel spins. With the two compared states relaxed and with the full k-points, this state lies 22 meV per Mn or Ru atom below parallel spins. The order that is lowest in the list has no final run to set against this one, so the pattern of the opposed spins is in doubt. The list leaves out further states, from +1.2 up.", "The electrons with a U may settle in several states, and this is the lowest that a search found in this cell.", "The crystal comes out as a metal with its U, which suits insulators: a U favours moments, and an order of charges or orbitals that would open a gap can be missed."]}}